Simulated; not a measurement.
{"material": "amorphous In₈₂W₁₂Ga₆ oxide", "family": "amorphous oxide semiconductors", "design": {"base": "In", "second": "Ga", "second_percent": 6, "third": "W", "third_percent": 12, "fourth": null, "fourth_percent": 0}, "nominal_atomic_percent": {"Ga": 2.24, "In": 30.6, "O": 62.69, "W": 4.48}, "method": "One cell of this glass, which learned potentials quenched from the melt and DFT then relaxed. One cell's values scatter about the glass's. Springs kept the hot anions from pairing. So fast a quench leaves more disorder than a real glass has, and the composition may really crystallise or unmix. VASP then calculated the cells in r²SCAN+rVV10 at one k-point, without spin. A cell counts as relaxed if no force is over 0.15 eV/Å. A learned potential proposes how the ions follow a strain or a field, and directions in which it slides are pinned. That can leave one cell's modulus a fifth too high. The moduli are Voigt's averages, an upper bound. Neighbours are counted within 1.32 times the cation's usual distance to its three nearest anions, and their means are over the cations. The mean bond length averages each kind of bond's median. The formation energy is from the elements' crystals and molecules, whose runs had their own cutoff and k-meshes, with no correction. The electrons' responses are plain r²SCAN's. ε∞ is from our DFT code, by perturbation theory on a 3×3×3 mesh, with the cells as VASP had relaxed them. The ions' part of κ is VASP's, with Born charges from a finite field at one k-point. The spectrum is VASP's, of independent electrons on a 3×3×3 mesh, with the empty bands raised by HSE06's shift. Tauc's line is fitted where α is 30,000 to 200,000 per cm, and no gap is given where it ends well below the cells' lowest transitions. The index is at 633 nm, from our DFT code's ε∞, with that spectrum's dispersion.", "check_against_measurements": {"summary": "Against measurements on dense films and bulk glasses of oxides and oxynitrides, this method's mean error, and its root-mean-square error in a change, were: density 1% low and 5% (45 cases); Young's modulus 18% low and 21% (29 cases); index 1% high and 3% (34 cases); dielectric constant κ 3% low and 37% (76 cases); Tauc gap 13% low and 23% (31 cases, and 1 with no value). Over amorphous materials of all sorts, they were 1% high and 2% for 50 bond lengths, and 1% high and 13% for 53 coordination numbers. No formation energy or thermal conductivity was compared. Those cases had ε∞ from VASP's finite field at one k-point, so the index and κ with our DFT code's ε∞ haven't been compared with measurements.", "properties": {"density": {"bar": "met", "least_change_taken_as_resolved": "12%"}, "Young's modulus": {"bar": "missed, with an error in a change of 21% (23% among films), against a bar of 11% and 64% for predicting no change", "least_change_taken_as_resolved": "26%"}, "refractive index": {"bar": "missed, with an error in a change of 4.1% among films, against a bar of 3.5% and 19% for predicting no change", "least_change_taken_as_resolved": "7%"}, "dielectric constant κ": {"bar": "missed, with an error in a change of 37% (45% among films), against a bar of 15% and 90% for predicting no change", "least_change_taken_as_resolved": "57%"}, "mean bond length": {"bar": "missed, with an error in a change of 2.7% among films, against a bar of 2% and 22% for predicting no change", "least_change_taken_as_resolved": "4%"}, "mean coordination number": {"bar": "missed, with an error in a change of 13% (15% among films), against a bar of 10% and 69% for predicting no change", "least_change_taken_as_resolved": "17%"}}}, "atoms_in_the_cell": {"Ga": 2, "In": 30, "O": 63, "W": 5}, "density_g_per_cm3": 6.805, "youngs_modulus_gpa": 93.262, "mean_coordination": 5.541, "mean_bond_length_angstrom": 2.114, "formation_energy_ev_per_atom": -1.883, "static_dielectric_constant": 15.78, "refractive_index": 2.128, "tauc_gap_ev": 2.864, "bulk_modulus_gpa": 88.86, "shear_modulus_gpa": 35.191, "electronic_dielectric_constant": 4.299, "hse06_gap_between_levels_at_gamma_ev": 2.708, "failures": [], "structure_from_the_learned_potential": {"cubic_cell_side_angstrom": 11.123, "positions_angstrom": {"Ga": [[7.426, 8.68, 10.23], [8.588, 10.627, 1.382]], "In": [[7.496, 2.929, 3.165], [2.022, 4.845, 4.219], [9.133, 10.94, 4.478], [5.363, 0.232, 0.109], [0.319, 1.685, 2.463], [7.488, 7.849, 3.453], [3.8, 0.364, 7.559], [7.484, 5.266, 0.793], [10.412, 3.146, 5.299], [9.955, 7.534, 0.72], [8.806, 4.175, 8.546], [5.137, 5.32, 3.325], [3.132, 5.392, 9.672], [10.142, 4.992, 2.542], [0.312, 4.176, 10.625], [1.793, 2.796, 7.421], [2.023, 6.798, 1.47], [8.993, 8.486, 6.869], [3.995, 3.471, 1.295], [3.249, 10.164, 2.159], [2.222, 1.626, 10.42], [8.705, 2.129, 0.008], [7.906, 5.427, 5.61], [4.535, 7.868, 4.885], [5.619, 2.841, 9.133], [5.685, 0.021, 4.232], [1.228, 9.667, 10.748], [6.947, 10.869, 7.701], [5.968, 6.521, 8.455], [4.998, 7.48, 0.388]], "O": [[3.685, 5.506, 0.656], [3.307, 8.374, 1.167], [8.197, 10.269, 6.142], [5.898, 9.346, 11.023], [8.908, 4.316, 4.085], [1.353, 2.725, 0.841], [1.588, 0.048, 3.199], [3.765, 9.727, 8.739], [4.204, 7.296, 9.475], [7.748, 5.936, 7.684], [10.748, 5.174, 8.679], [10.112, 2.737, 9.736], [4.557, 1.76, 4.846], [1.121, 4.005, 5.929], [2.115, 0.562, 5.929], [1.53, 8.47, 9.129], [5.62, 0.702, 9.076], [2.327, 9.044, 6.516], [8.974, 3.82, 6.586], [9.977, 5.395, 0.386], [11.118, 9.753, 5.049], [2.138, 6.493, 7.958], [5.316, 10.744, 6.361], [8.62, 0.75, 8.785], [0.793, 6.067, 2.9], [10.476, 1.299, 4.35], [6.315, 3.877, 4.688], [5.818, 9.12, 3.852], [8.729, 6.649, 2.176], [3.895, 2.459, 7.428], [1.99, 3.594, 9.387], [10.26, 7.705, 9.719], [0.587, 8.484, 1.151], [7.468, 8.885, 8.404], [6.214, 6.495, 4.706], [3.072, 9.372, 4.171], [8.607, 9.662, 2.934], [6.37, 2.85, 7.129], [3.967, 4.533, 5.849], [6.05, 3.927, 1.861], [4.325, 2.198, 10.85], [10.45, 10.184, 7.768], [7.436, 3.638, 10.09], [9.876, 0.841, 1.385], [3.55, 3.835, 3.202], [1.32, 6.113, 10.551], [4.592, 7.581, 6.977], [7.454, 1.06, 3.946], [10.801, 7.434, 7.108], [8.686, 3.533, 1.565], [10.912, 1.826, 7.268], [8.689, 7.367, 5.171], [1.983, 0.911, 8.513], [3.407, 6.506, 3.778], [4.952, 4.763, 8.966], [0.078, 0.224, 10.167], [7.351, 0.688, 0.621], [6.95, 6.832, 10.432], [8.79, 9.224, 0.183], [0.363, 3.539, 3.382], [6.117, 6.678, 1.947], [4.835, 0.311, 2.213], [2.728, 10.952, 0.255]], "W": [[1.642, 10.342, 4.893], [5.043, 3.128, 5.882], [10.416, 0.621, 8.543], [0.307, 6.862, 8.656], [3.114, 8.271, 7.952]]}}, "structure_relaxed_by_dft": {"cubic_cell_side_angstrom": 11.038, "positions_angstrom": {"Ga": [[7.38, 8.609, 10.237], [8.481, 10.552, 1.445]], "In": [[7.315, 2.744, 2.953], [1.913, 4.768, 4.183], [9.168, 10.678, 4.548], [5.318, 0.316, 0.078], [0.403, 1.591, 2.365], [7.301, 7.734, 3.361], [3.716, 0.399, 7.302], [7.412, 5.154, 0.68], [10.295, 2.919, 5.25], [9.902, 7.444, 0.774], [8.878, 4.167, 8.452], [5.003, 5.287, 3.19], [3.127, 5.458, 9.621], [9.95, 4.836, 2.511], [0.392, 4.202, 10.59], [1.741, 2.956, 7.388], [2.015, 6.78, 1.635], [8.646, 8.027, 6.806], [3.803, 3.393, 1.278], [3.563, 10.1, 2.279], [2.259, 1.583, 10.307], [8.688, 2.015, 10.906], [7.734, 5.213, 5.464], [4.352, 7.801, 4.837], [5.578, 2.915, 9.006], [5.779, 0.026, 4.291], [1.515, 9.542, 10.913], [7.024, 10.775, 7.733], [5.944, 6.62, 8.353], [4.921, 7.465, 0.381]], "O": [[3.625, 5.498, 0.721], [3.217, 8.414, 1.126], [8.212, 9.994, 6.208], [5.876, 9.329, 0.017], [8.745, 4.033, 4.005], [1.541, 2.737, 0.877], [1.675, 0.012, 2.963], [3.673, 9.832, 8.661], [4.155, 7.374, 9.423], [7.753, 6.042, 7.511], [10.762, 5.152, 8.591], [10.203, 2.725, 9.69], [4.475, 1.67, 4.899], [0.971, 4.041, 5.872], [2.074, 0.571, 5.841], [1.489, 8.478, 9.143], [5.752, 0.795, 9.01], [2.208, 9.047, 6.493], [8.877, 3.744, 6.51], [9.88, 5.321, 0.355], [11.001, 9.432, 4.887], [2.115, 6.527, 7.896], [5.393, 10.641, 6.355], [8.785, 0.628, 8.889], [0.66, 5.914, 2.875], [10.782, 0.924, 4.427], [6.142, 3.812, 4.49], [5.548, 9.073, 3.666], [8.573, 6.513, 2.116], [3.847, 2.478, 7.389], [2.058, 3.636, 9.354], [10.061, 7.605, 9.676], [0.569, 8.417, 1.293], [7.247, 8.723, 8.397], [6.006, 6.429, 4.688], [2.903, 9.31, 4.163], [8.37, 9.571, 2.988], [6.27, 3.092, 6.983], [3.766, 4.545, 5.765], [5.924, 3.881, 1.731], [4.323, 2.26, 10.689], [10.685, 10.176, 7.671], [7.452, 3.632, 9.906], [9.81, 0.809, 1.405], [3.468, 3.762, 3.217], [1.307, 6.166, 10.514], [4.515, 7.625, 6.921], [7.573, 1.061, 4.1], [10.645, 7.44, 7.075], [8.574, 3.425, 1.444], [10.797, 1.893, 7.198], [8.561, 7.124, 4.966], [1.821, 1.031, 8.382], [3.236, 6.489, 3.621], [4.947, 4.86, 8.871], [0.346, 0.179, 10.22], [7.276, 0.767, 0.737], [6.877, 6.767, 10.362], [8.744, 9.161, 0.254], [0.269, 3.368, 3.359], [5.999, 6.667, 1.93], [4.966, 0.53, 2.295], [3.031, 10.939, 0.284]], "W": [[1.462, 10.358, 4.724], [4.907, 3.174, 5.767], [10.632, 0.617, 8.533], [0.285, 6.902, 8.62], [3.034, 8.324, 7.904]]}}, "run_times": ["r²SCAN response to a field in our DFT code, 4 runs (96 to 101 atoms): 31 to 37 s each on one H100."]}